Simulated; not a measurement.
{"formula": "LaRh2Zn2B", "space_group": "P4/mmm", "property": "plasma frequency and Fermi velocity", "method": {"name": "r²SCAN", "program": "The DFT code and BoltzTraP2 26.3.1", "known_error": "In our tests on 28 metals, its plasma frequencies missed the measured ones by 13% in the median and were mostly too high, most of all in the magnets Fe and FeSn, at 1.7 and 2.6 times the measured."}, "notes": ["BoltzTraP2 interpolated the bands from 1230 irreducible k-points. The sums over the Fermi surface are at 300 K, without spin–orbit coupling. The plasma frequency is Drude's, unscreened. All electrons are taken to have one mean free path λ, which isn't calculated. Correlations that make electrons heavier are left out."], "structure": {"cell": {"a": 4.133, "c": 5.755}, "sites": [["La", "1a", 0, 0, 0], ["Rh", "2e", 0, 0.5, 0.5], ["Zn", "2h", 0.5, 0.5, 0.2267], ["B", "1b", 0, 0, 0.5]], "relaxed_in": "r²SCAN", "starting_structure": "a calculated one from the Alexandria database"}, "values": {"plasma_frequency_eV": 3.16, "rms_fermi_velocity_1e5_m_per_s": 5.25, "resistivity_times_mean_free_path_1e-16_ohm_m2": 26.7, "lowest_plasma_frequency_eV": 2.87, "highest_plasma_frequency_eV": 3.66, "resistivity_times_mean_free_path_along_best_axis_1e-16_ohm_m2": 21.3, "resistivity_times_mean_free_path_along_worst_axis_1e-16_ohm_m2": 30.5}, "ground_state": {"method": "r²SCAN", "program": "dft", "energy_above_hull_meV_per_atom": 50, "magnetic_order": "none"}, "notes_on_the_results": {"notes": ["The plasma frequency is 2.87 eV in the ab plane and 3.66 along c, with a root mean square of 3.16. On their own k-mesh, these sums have 0.23 states per eV and atom at the Fermi level.", "The resistivity times λ is 30.5 × 10⁻¹⁶ Ω m² in the ab plane and 21.3 along c, with a harmonic mean of 26.7."]}, "run_times": {"this_property": ["r²SCAN single point with band energies, 5 runs (6 atoms, 490 k-points): from 9 s (bands at 189 k-points) to 17 s (bands at 320 k-points) on 4 vCPUs (AMD EPYC), summing to 72 s.", "r²SCAN single point with band energies, 2 runs (6 atoms, 490 k-points): 7 s (bands at 468 k-points) and 11 s (bands at 1,230 k-points) on 16 vCPUs (AMD EPYC).", "BoltzTraP2, band interpolation and Boltzmann transport, 4 runs (6 atoms, 3 bands): from 4 s (84 irreducible k-points) to 13 s (1,230 irreducible k-points) on 4 vCPUs (AMD EPYC), summing to 25 s.", "Together these used 11 vCPU-minutes."]}}